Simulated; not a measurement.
{"material": "amorphous Ti₀.₈Hf₀.₂O₁.₂₂N₀.₅₂ on Si", "family": "amorphous insulators on silicon, germanium and other cubic channels", "design": {"channel": "Si", "host": "Ti", "guest": "Hf", "share": 0.2, "nitrogen": 0.3}, "what": "one periodic stack of amorphous Ti₀.₈Hf₀.₂O₁.₂₂N₀.₅₂ and Si(001), with two interfaces", "formula": "Hf9Ti36N28O64Si88", "method": "A stack is periodic, with two abrupt interfaces on Si(001), and has no native oxide, interlayer, hydrogen or fixed charge. The insulator has just enough extra anions to take the electrons of the faces' cut bonds. The insulator was melted and quenched between the faces by the learned potential PET-MAD, with every mass set to 25 u, under restraints that keep the channel whole, its back bonds free of anions, the anions apart and the film unpolarised. Then r²SCAN relaxed it for up to about eight steps at one k-point, with the channel's inner planes held, and lined up the two sides by the potentials at their atoms. The insulator's edges are medians over 5 cells of the glass alone, which PET-MAD quenched and r²SCAN relaxed. They are from PBE0 with 1/ε∞ of exact exchange, in one snapshot of PET-MAD's zero-point and 300 K vibrations. The channel's edges are HSE06's at r²SCAN's lattice, with the valence edge raised as spin–orbit coupling raises r²SCAN's. The code is our DFT code, but for the channel's lattice and spin–orbit shift and the glass's ε∞, which are VASP's.", "check_against_measurements": {"summary": "This method failed its check, against internal photoemission from one group on 12 channels and photoemission from seven groups on silicon. Between channels, a change in the insulator's conduction edge over the channel's valence edge was 0.68 eV off (root mean square), where 0.5 was allowed and predicting no change gives 0.70. A change of insulator was 0.69 eV off for electrons, against 0.64, and 0.87 for holes, against 0.92. Without silica, both were about twice as far off as predicting no change. Against internal photoemission, the conduction edges of insulators other than silica lay 0.5 eV too low on silicon, on average, and 0.5 eV too high on germanium. Barriers for holes were 0.7 eV too high on average, and Al₂O₃'s and HfO₂'s on silicon 0.9 to 2.3 eV too high. Nine of the alloy channels weren't compared, SiGe among them. The channel's gap, which the barrier for electrons subtracts, is unchecked, as are the density, the permittivity and the bonds.", "properties": {}}, "caveats": ["The potential feels no long-range field, and it sets where the ions near the interface end up, and so the interface's dipole. Melting eight pairs again in r²SCAN moved their mean barriers by up to 0.7 eV, and the standard errors leave that out.", "A stack has a gap if r²SCAN gives it over 0.3 eV at its one k-point. The others are averaged in, and the mean is unsound if they are the majority.", "By our own rule, a cell is partly crystallised if its cations' strongest Bragg peak is over half a perfect crystal's. Glassy ones have 0.15 to 0.4 of it, and some lie between.", "The hybrid's gaps of these glasses can miss those of real films by about 2 eV either way. Silica's is 9.9 eV against a measured 8.9 (Afanas'ev and Stesmans, 2000)."], "against_photoemission": "This very pair wasn't compared. In the check's TiO₂ on Si, the barrier for holes is 1.13 eV above one group's measured value. Nitrogen moves the valence edge, and this design may miss by another amount.", "this_stack": {"electron_barrier_ev": 0.088, "hole_barrier_ev": 2.177, "r2scan_gap_at_one_k_point_ev": 0.563}, "mean_of_all_stacks": {"electron_barrier_ev": null, "hole_barrier_ev": null, "percent_with_a_gap": 30.0}, "partly_crystallised": false, "strongest_bragg_peak_of_the_cations": 0.195, "mean_atom_of_the_channel_faces": {"bonds_to_insulator_anions": 2.0, "bonds_to_insulator_cations": 0.188, "bonds_along_the_face": 0.0, "share_with_under_four_bonds": 0.0}, "largest_force_left_ev_angstrom": 0.062, "quench_ps": 13.8, "structure_from_learned_potential": {"lattice_angstrom": [[10.88, 0.0, 0.0], [0.0, 10.88, 0.0], [0.0, 0.0, 30.972]], "sites_fractional": [["Si", 0.964, 0.9712, 0.4454], ["Si", 0.2483, 0.2712, 0.4401], ["Si", 0.9724, 0.4721, 0.4319], ["Si", 0.2643, 0.7832, 0.4428], ["Si", 0.4917, 0.9787, 0.4416], ["Si", 0.7653, 0.2712, 0.4325], ["Si", 0.469, 0.4844, 0.4501], ["Si", 0.765, 0.7727, 0.4398], ["Si", 0.122, 0.373, 0.3906], ["Si", 0.3743, 0.128, 0.4013], ["Si", 0.125, 0.889, 0.3985], ["Si", 0.3668, 0.626, 0.4012], ["Si", 0.6134, 0.3856, 0.3981], ["Si", 0.8717, 0.1162, 0.395], ["Si", 0.6315, 0.8823, 0.3935], ["Si", 0.8629, 0.6246, 0.3943], ["Si", 0.9977, 0.2416, 0.3506], ["Si", 0.2515, 0.006, 0.3531], ["Si", 0.0017, 0.752, 0.3539], ["Si", 0.2516, 0.5037, 0.3518], ["Si", 0.4983, 0.2501, 0.3541], ["Si", 0.7499, 0.0022, 0.3488], ["Si", 0.4995, 0.7468, 0.3543], ["Si", 0.7418, 0.4997, 0.3508], ["Si", 0.125, 0.125, 0.3074], ["Si", 0.375, 0.375, 0.3074], ["Si", 0.125, 0.625, 0.3074], ["Si", 0.375, 0.875, 0.3074], ["Si", 0.625, 0.125, 0.3074], ["Si", 0.875, 0.375, 0.3074], ["Si", 0.625, 0.625, 0.3074], ["Si", 0.875, 0.875, 0.3074], ["Si", 0.0, 0.0, 0.2635], ["Si", 0.25, 0.25, 0.2635], ["Si", 0.0, 0.5, 0.2635], ["Si", 0.25, 0.75, 0.2635], ["Si", 0.5, 0.0, 0.2635], ["Si", 0.75, 0.25, 0.2635], ["Si", 0.5, 0.5, 0.2635], ["Si", 0.75, 0.75, 0.2635], ["Si", 0.125, 0.375, 0.2195], ["Si", 0.375, 0.125, 0.2195], ["Si", 0.125, 0.875, 0.2195], ["Si", 0.375, 0.625, 0.2195], ["Si", 0.625, 0.375, 0.2195], ["Si", 0.875, 0.125, 0.2195], ["Si", 0.625, 0.875, 0.2195], ["Si", 0.875, 0.625, 0.2195], ["Si", 0.0, 0.25, 0.1756], ["Si", 0.25, 0.0, 0.1756], ["Si", 0.0, 0.75, 0.1756], ["Si", 0.25, 0.5, 0.1756], ["Si", 0.5, 0.25, 0.1756], ["Si", 0.75, 0.0, 0.1756], ["Si", 0.5, 0.75, 0.1756], ["Si", 0.75, 0.5, 0.1756], ["Si", 0.125, 0.125, 0.1317], ["Si", 0.375, 0.375, 0.1317], ["Si", 0.125, 0.625, 0.1317], ["Si", 0.375, 0.875, 0.1317], ["Si", 0.625, 0.125, 0.1317], ["Si", 0.875, 0.375, 0.1317], ["Si", 0.625, 0.625, 0.1317], ["Si", 0.875, 0.875, 0.1317], ["Si", 0.0034, 0.9976, 0.0882], ["Si", 0.2534, 0.2507, 0.0866], ["Si", 0.0049, 0.4985, 0.0854], ["Si", 0.2543, 0.746, 0.0886], ["Si", 0.5085, 0.9898, 0.0869], ["Si", 0.7482, 0.2532, 0.0893], ["Si", 0.5021, 0.4982, 0.0845], ["Si", 0.7553, 0.7455, 0.0851], ["Si", 0.1375, 0.3791, 0.0395], ["Si", 0.3798, 0.1181, 0.0464], ["Si", 0.1315, 0.8712, 0.0457], ["Si", 0.3767, 0.6284, 0.0408], ["Si", 0.6336, 0.3732, 0.0404], ["Si", 0.8788, 0.131, 0.0484], ["Si", 0.6396, 0.8701, 0.0381], ["Si", 0.8812, 0.6223, 0.0394], ["Si", 0.9871, 0.2655, 0.0031], ["Si", 0.2695, 0.9819, 0.0012], ["Si", 0.0267, 0.7387, 0.9982], ["Si", 0.2361, 0.5289, 0.992], ["Si", 0.5304, 0.2102, 0.0036], ["Si", 0.7534, 0.0266, 0.9992], ["Si", 0.487, 0.7679, 0.9956], ["Si", 0.7834, 0.4729, 0.9942], ["O", 0.043, 0.6522, 0.5531], ["O", 0.7607, 0.1025, 0.6576], ["N", 0.6687, 0.0575, 0.8446], ["N", 0.5163, 0.5324, 0.5007], ["Ti", 0.5605, 0.5696, 0.7244], ["N", 0.6193, 0.1907, 0.5795], ["Ti", 0.4619, 0.1835, 0.604], ["N", 0.8978, 0.3736, 0.9775], ["O", 0.2839, 0.7439, 0.9152], ["O", 0.1276, 0.6317, 0.9775], ["Hf", 0.1937, 0.4705, 0.853], ["O", 0.7028, 0.8256, 0.822], ["N", 0.9731, 0.4907, 0.7169], ["N", 0.17, 0.2434, 0.4867], ["Ti", 0.7579, 0.1931, 0.8534], ["Ti", 0.8492, 0.5415, 0.6808], ["Ti", 0.3148, 0.3738, 0.682], ["O", 0.6276, 0.5837, 0.8588], ["Ti", 0.5074, 0.1175, 0.7579], ["N", 0.896, 0.8362, 0.4622], ["O", 0.8424, 0.0068, 0.958], ["O", 0.6378, 0.1167, 0.9869], ["Hf", 0.4997, 0.422, 0.8307], ["O", 0.6451, 0.593, 0.6515], ["N", 0.3043, 0.4898, 0.9422], ["Ti", 0.2107, 0.7288, 0.5407], ["N", 0.4227, 0.5159, 0.6837], ["Ti", 0.9263, 0.3131, 0.9175], ["O", 0.4678, 0.7936, 0.8009], ["O", 0.6947, 0.2077, 0.4724], ["O", 0.8738, 0.2402, 0.5496], ["O", 0.4092, 0.6824, 0.6153], ["Ti", 0.1128, 0.9301, 0.8227], ["O", 0.4921, 0.4584, 0.5883], ["N", 0.5189, 0.5408, 0.7797], ["O", 0.7115, 0.3535, 0.6409], ["O", 0.6487, 0.7373, 0.4743], ["O", 0.4165, 0.0655, 0.8115], ["O", 0.1841, 0.6272, 0.6456], ["N", 0.9634, 0.3734, 0.7986], ["N", 0.2644, 0.5465, 0.5516], ["Ti", 0.312, 0.2082, 0.8194], ["Ti", 0.4968, 0.8536, 0.7416], ["O", 0.4503, 0.935, 0.8841], ["O", 0.7119, 0.5184, 0.9509], ["Ti", 0.3362, 0.9064, 0.9261], ["O", 0.88, 0.2775, 0.7116], ["O", 0.8735, 0.7061, 0.6802], ["N", 0.9375, 0.4626, 0.6282], ["O", 0.8351, 0.9367, 0.7292], ["Hf", 0.7912, 0.9733, 0.7918], ["O", 0.9373, 0.1487, 0.8819], ["Ti", 0.6759, 0.5965, 0.5218], ["O", 0.7072, 0.4678, 0.7174], ["O", 0.0741, 0.3332, 0.8798], ["O", 0.5164, 0.4408, 0.9038], ["N", 0.4019, 0.8551, 0.4579], ["Ti", 0.5218, 0.8223, 0.5056], ["Ti", 0.3906, 0.3463, 0.9229], ["O", 0.1521, 0.0992, 0.8204], ["O", 0.1006, 0.0978, 0.5687], ["N", 0.5994, 0.7103, 0.5583], ["O", 0.6389, 0.2206, 0.7367], ["Ti", 0.1106, 0.739, 0.9114], ["Ti", 0.4126, 0.6042, 0.9095], ["Hf", 0.1085, 0.519, 0.5998], ["Ti", 0.5456, 0.4348, 0.6414], ["Hf", 0.0117, 0.0111, 0.9315], ["O", 0.745, 0.4722, 0.56], ["N", 0.3608, 0.5754, 0.8512], ["O", 0.3459, 0.7107, 0.7339], ["Hf", 0.5863, 0.7439, 0.6257], ["O", 0.1026, 0.3431, 0.561], ["N", 0.6026, 0.9747, 0.7662], ["N", 0.1642, 0.7528, 0.4849], ["O", 0.8327, 0.6204, 0.4998], ["N", 0.679, 0.3454, 0.8296], ["Hf", 0.2658, 0.3633, 0.5279], ["N", 0.3449, 0.3094, 0.8661], ["O", 0.3344, 0.2418, 0.5673], ["O", 0.7545, 0.2829, 0.9085], ["N", 0.5003, 0.0135, 0.6201], ["O", 0.2576, 0.088, 0.6351], ["N", 0.4132, 0.0207, 0.7205], ["Hf", 0.7887, 0.3966, 0.7757], ["Ti", 0.8204, 0.3682, 0.593], ["Ti", 0.3228, 0.6877, 0.6685], ["O", 0.046, 0.5361, 0.4717], ["O", 0.747, 0.9847, 0.5626], ["O", 0.4281, 0.2841, 0.7849], ["Ti", 0.8582, 0.8724, 0.6774], ["O", 0.3539, 0.378, 0.4629], ["Ti", 0.3239, 0.6836, 0.7938], ["O", 0.9774, 0.0656, 0.4877], ["O", 0.0288, 0.208, 0.6426], ["N", 0.3924, 0.8901, 0.983], ["O", 0.7816, 0.5755, 0.791], ["Ti", 0.14, 0.949, 0.6215], ["O", 0.8633, 0.1547, 0.8046], ["O", 0.1663, 0.8587, 0.5756], ["O", 0.717, 0.8693, 0.6407], ["O", 0.508, 0.6978, 0.9487], ["O", 0.4507, 0.2369, 0.96], ["O", 0.0917, 0.8979, 0.8811], ["N", 0.2067, 0.0076, 0.9499], ["Ti", 0.3834, 0.9742, 0.6647], ["O", 0.1809, 0.322, 0.8064], ["Ti", 0.0389, 0.1837, 0.5243], ["N", 0.1959, 0.3805, 0.6373], ["Ti", 0.6529, 0.6671, 0.8065], ["O", 0.8797, 0.465, 0.8912], ["Ti", 0.039, 0.3512, 0.6793], ["O", 0.5646, 0.9876, 0.4911], ["N", 0.4526, 0.2852, 0.6544], ["O", 0.9938, 0.9245, 0.6465], ["Ti", 0.5387, 0.9498, 0.8335], ["Ti", 0.4345, 0.5953, 0.5568], ["O", 0.9635, 0.909, 0.8045], ["N", 0.1728, 0.3443, 0.719], ["O", 0.1873, 0.5564, 0.7921], ["O", 0.0903, 0.6052, 0.8795], ["Hf", 0.7245, 0.1379, 0.5305], ["Ti", 0.7367, 0.2399, 0.6896], ["O", 0.3805, 0.7597, 0.5344], ["Ti", 0.162, 0.2205, 0.6102], ["Ti", 0.7187, 0.4613, 0.8939], ["Ti", 0.9869, 0.6798, 0.4966], ["N", 0.002, 0.8149, 0.9512], ["O", 0.8755, 0.3655, 0.4493], ["O", 0.0273, 0.191, 0.9584], ["O", 0.6198, 0.726, 0.7374], ["O", 0.2198, 0.8089, 0.8062], ["Ti", 0.6739, 0.0296, 0.6138], ["O", 0.2491, 0.8609, 0.6587], ["Ti", 0.0888, 0.44, 0.762], ["Ti", 0.0266, 0.2378, 0.83], ["O", 0.4771, 0.8188, 0.6765]]}, "structure_after_r2scan": {"lattice_angstrom": [[10.88, 0.0, 0.0], [0.0, 10.88, 0.0], [0.0, 0.0, 30.972]], "sites_fractional": [["Si", 0.9625, 0.9714, 0.445], ["Si", 0.2466, 0.2707, 0.4399], ["Si", 0.9713, 0.4709, 0.4329], ["Si", 0.2637, 0.782, 0.4425], ["Si", 0.491, 0.9778, 0.4412], ["Si", 0.7642, 0.2716, 0.4324], ["Si", 0.4661, 0.4837, 0.4499], ["Si", 0.7641, 0.7728, 0.4394], ["Si", 0.1206, 0.3737, 0.3908], ["Si", 0.3729, 0.1279, 0.4016], ["Si", 0.1243, 0.8898, 0.3989], ["Si", 0.3657, 0.6255, 0.4013], ["Si", 0.6126, 0.3858, 0.3981], ["Si", 0.8697, 0.116, 0.3952], ["Si", 0.6301, 0.8827, 0.3933], ["Si", 0.8631, 0.6244, 0.3949], ["Si", 0.9971, 0.2411, 0.3506], ["Si", 0.2508, 0.0051, 0.3529], ["Si", 0.001, 0.7519, 0.3539], ["Si", 0.2513, 0.503, 0.3515], ["Si", 0.4981, 0.2497, 0.3538], ["Si", 0.7494, 0.002, 0.3485], ["Si", 0.4988, 0.7463, 0.3539], ["Si", 0.7425, 0.4998, 0.3509], ["Si", 0.125, 0.125, 0.3074], ["Si", 0.375, 0.375, 0.3074], ["Si", 0.125, 0.625, 0.3074], ["Si", 0.375, 0.875, 0.3074], ["Si", 0.625, 0.125, 0.3074], ["Si", 0.875, 0.375, 0.3074], ["Si", 0.625, 0.625, 0.3074], ["Si", 0.875, 0.875, 0.3074], ["Si", 0.0, 0.0, 0.2635], ["Si", 0.25, 0.25, 0.2635], ["Si", 0.0, 0.5, 0.2635], ["Si", 0.25, 0.75, 0.2635], ["Si", 0.5, 0.0, 0.2635], ["Si", 0.75, 0.25, 0.2635], ["Si", 0.5, 0.5, 0.2635], ["Si", 0.75, 0.75, 0.2635], ["Si", 0.125, 0.375, 0.2195], ["Si", 0.375, 0.125, 0.2195], ["Si", 0.125, 0.875, 0.2195], ["Si", 0.375, 0.625, 0.2195], ["Si", 0.625, 0.375, 0.2195], ["Si", 0.875, 0.125, 0.2195], ["Si", 0.625, 0.875, 0.2195], ["Si", 0.875, 0.625, 0.2195], ["Si", 0.0, 0.25, 0.1756], ["Si", 0.25, 0.0, 0.1756], ["Si", 0.0, 0.75, 0.1756], ["Si", 0.25, 0.5, 0.1756], ["Si", 0.5, 0.25, 0.1756], ["Si", 0.75, 0.0, 0.1756], ["Si", 0.5, 0.75, 0.1756], ["Si", 0.75, 0.5, 0.1756], ["Si", 0.125, 0.125, 0.1317], ["Si", 0.375, 0.375, 0.1317], ["Si", 0.125, 0.625, 0.1317], ["Si", 0.375, 0.875, 0.1317], ["Si", 0.625, 0.125, 0.1317], ["Si", 0.875, 0.375, 0.1317], ["Si", 0.625, 0.625, 0.1317], ["Si", 0.875, 0.875, 0.1317], ["Si", 0.0019, 0.9982, 0.0887], ["Si", 0.2525, 0.2514, 0.0872], ["Si", 0.0033, 0.4989, 0.0855], ["Si", 0.2535, 0.7465, 0.0887], ["Si", 0.5071, 0.99, 0.0869], ["Si", 0.7478, 0.2529, 0.0895], ["Si", 0.5013, 0.498, 0.085], ["Si", 0.7539, 0.746, 0.0853], ["Si", 0.1346, 0.3767, 0.0399], ["Si", 0.3768, 0.1186, 0.0468], ["Si", 0.1273, 0.8708, 0.0463], ["Si", 0.3753, 0.6267, 0.0409], ["Si", 0.6305, 0.3718, 0.0409], ["Si", 0.8764, 0.1289, 0.0486], ["Si", 0.6368, 0.8695, 0.038], ["Si", 0.877, 0.6211, 0.0393], ["Si", 0.9834, 0.2641, 0.0037], ["Si", 0.265, 0.9818, 0.0028], ["Si", 0.0238, 0.7367, 0.9993], ["Si", 0.2316, 0.5286, 0.9934], ["Si", 0.5273, 0.2105, 0.0043], ["Si", 0.7492, 0.0268, 0.9998], ["Si", 0.4824, 0.7676, 0.9959], ["Si", 0.7781, 0.4704, 0.9948], ["O", 0.0431, 0.6558, 0.5533], ["O", 0.7525, 0.1084, 0.6567], ["N", 0.6665, 0.0487, 0.8463], ["N", 0.5127, 0.5337, 0.5006], ["Ti", 0.5553, 0.567, 0.724], ["N", 0.6175, 0.1907, 0.579], ["Ti", 0.4602, 0.1853, 0.6031], ["N", 0.8923, 0.3707, 0.9781], ["O", 0.2732, 0.7471, 0.9162], ["O", 0.1229, 0.6293, 0.9796], ["Hf", 0.186, 0.4745, 0.8537], ["O", 0.7038, 0.8203, 0.8192], ["N", 0.9705, 0.4892, 0.7156], ["N", 0.167, 0.2422, 0.4867], ["Ti", 0.7508, 0.1894, 0.854], ["Ti", 0.8439, 0.5351, 0.6796], ["Ti", 0.313, 0.3734, 0.6822], ["O", 0.6266, 0.5777, 0.8567], ["Ti", 0.5024, 0.1195, 0.758], ["N", 0.8958, 0.8352, 0.4619], ["O", 0.8371, 0.0058, 0.9581], ["O", 0.6336, 0.1168, 0.9868], ["Hf", 0.4963, 0.4252, 0.8312], ["O", 0.6372, 0.5937, 0.6525], ["N", 0.2954, 0.4898, 0.9424], ["Ti", 0.2081, 0.7306, 0.5408], ["N", 0.4178, 0.515, 0.6837], ["Ti", 0.9199, 0.3139, 0.9181], ["O", 0.46, 0.7977, 0.8002], ["O", 0.6918, 0.2091, 0.4723], ["O", 0.8693, 0.2387, 0.5492], ["O", 0.4049, 0.6832, 0.6159], ["Ti", 0.1073, 0.9335, 0.8222], ["O", 0.4876, 0.4573, 0.5876], ["N", 0.5103, 0.543, 0.7796], ["O", 0.7089, 0.3584, 0.6405], ["O", 0.6503, 0.7374, 0.475], ["O", 0.4147, 0.0701, 0.812], ["O", 0.1782, 0.6289, 0.6449], ["N", 0.9575, 0.3716, 0.7978], ["N", 0.2617, 0.5464, 0.5517], ["Ti", 0.3071, 0.2137, 0.8185], ["Ti", 0.4943, 0.8532, 0.7412], ["O", 0.4449, 0.9344, 0.884], ["O", 0.7054, 0.5161, 0.9515], ["Ti", 0.333, 0.907, 0.9277], ["O", 0.8702, 0.2787, 0.7117], ["O", 0.8656, 0.7, 0.6801], ["N", 0.9337, 0.4597, 0.6279], ["O", 0.8259, 0.9335, 0.7278], ["Hf", 0.7849, 0.9715, 0.7908], ["O", 0.9294, 0.1537, 0.8813], ["Ti", 0.6749, 0.5988, 0.5214], ["O", 0.6988, 0.4612, 0.7168], ["O", 0.07, 0.3338, 0.88], ["O", 0.5082, 0.4454, 0.904], ["N", 0.4011, 0.854, 0.4586], ["Ti", 0.5187, 0.8217, 0.5052], ["Ti", 0.3852, 0.3481, 0.923], ["O", 0.1471, 0.1019, 0.8212], ["O", 0.0956, 0.0999, 0.5692], ["N", 0.5986, 0.7088, 0.559], ["O", 0.6382, 0.2239, 0.7391], ["Ti", 0.1006, 0.7447, 0.9099], ["Ti", 0.4004, 0.6078, 0.9106], ["Hf", 0.1028, 0.521, 0.5989], ["Ti", 0.542, 0.4363, 0.6404], ["Hf", 0.0067, 0.0109, 0.9326], ["O", 0.7409, 0.4717, 0.5601], ["N", 0.3543, 0.5813, 0.8516], ["O", 0.3365, 0.7124, 0.7333], ["Hf", 0.5807, 0.7439, 0.6255], ["O", 0.0996, 0.3453, 0.5609], ["N", 0.5955, 0.9756, 0.7659], ["N", 0.1636, 0.7536, 0.485], ["O", 0.833, 0.6212, 0.5018], ["N", 0.6714, 0.3398, 0.83], ["Hf", 0.2612, 0.3641, 0.5276], ["N", 0.3408, 0.3127, 0.8653], ["O", 0.3285, 0.2429, 0.568], ["O", 0.7477, 0.2839, 0.909], ["N", 0.4945, 0.018, 0.6205], ["O", 0.2509, 0.0874, 0.6358], ["N", 0.406, 0.0255, 0.7208], ["Hf", 0.7797, 0.3794, 0.7744], ["Ti", 0.8164, 0.366, 0.5917], ["Ti", 0.3146, 0.694, 0.668], ["O", 0.0449, 0.5328, 0.4733], ["O", 0.744, 0.9834, 0.5629], ["O", 0.4226, 0.2877, 0.7841], ["Ti", 0.8526, 0.866, 0.6768], ["O", 0.3512, 0.3772, 0.4632], ["Ti", 0.3187, 0.6853, 0.7939], ["O", 0.9723, 0.0645, 0.4882], ["O", 0.0276, 0.2078, 0.6435], ["N", 0.3875, 0.89, 0.9846], ["O", 0.7749, 0.5628, 0.7883], ["Ti", 0.1329, 0.9517, 0.6208], ["O", 0.8514, 0.1569, 0.8042], ["O", 0.1648, 0.863, 0.5755], ["O", 0.7102, 0.8701, 0.6415], ["O", 0.4998, 0.7021, 0.9477], ["O", 0.4459, 0.2419, 0.961], ["O", 0.0772, 0.9016, 0.8803], ["N", 0.2028, 0.0048, 0.9507], ["Ti", 0.3771, 0.9769, 0.6648], ["O", 0.1746, 0.326, 0.8065], ["Ti", 0.0348, 0.1845, 0.5234], ["N", 0.1915, 0.3813, 0.6379], ["Ti", 0.6548, 0.6611, 0.8046], ["O", 0.8743, 0.4645, 0.8926], ["Ti", 0.0407, 0.3509, 0.6785], ["O", 0.5633, 0.9878, 0.4909], ["N", 0.4523, 0.2855, 0.655], ["O", 0.987, 0.9219, 0.6462], ["Ti", 0.5305, 0.9491, 0.8338], ["Ti", 0.4304, 0.5935, 0.5556], ["O", 0.961, 0.9132, 0.8017], ["N", 0.1699, 0.3449, 0.7196], ["O", 0.1795, 0.5598, 0.7928], ["O", 0.082, 0.6057, 0.88], ["Hf", 0.7215, 0.1343, 0.5293], ["Ti", 0.7279, 0.2441, 0.6891], ["O", 0.3788, 0.7591, 0.5349], ["Ti", 0.1597, 0.2206, 0.6096], ["Ti", 0.7123, 0.4595, 0.8949], ["Ti", 0.9864, 0.6807, 0.4955], ["N", 0.0002, 0.8157, 0.9525], ["O", 0.8745, 0.3645, 0.4505], ["O", 0.0224, 0.1893, 0.9587], ["O", 0.614, 0.724, 0.7375], ["O", 0.2149, 0.8107, 0.8081], ["Ti", 0.6701, 0.0296, 0.6134], ["O", 0.2433, 0.8626, 0.6586], ["Ti", 0.0823, 0.4425, 0.7621], ["Ti", 0.022, 0.2397, 0.8305], ["O", 0.4709, 0.823, 0.6767]]}, "definitions": "The barrier for holes is the channel's valence edge less the insulator's, and that for electrons is the insulator's conduction edge less the channel's. By our own rule, the glass's valence edge passes over one filled level for every 20 anions, which in oxides usually puts it 0.2 to 0.7 eV under the highest, and with nitrogen can put it further. Its conduction edge passes over up to as many empty levels that are spread over fewer than ten atoms.", "notes_on_the_results": {"why_null": "Most of this design's stacks have no gap, so charge can cross their interfaces and pin the line-up. The mean barriers are left null, as are those of each stack with no gap."}, "run_times": ["r²SCAN and HSE06 on the channel's crystal in our DFT code (8 atoms): 26 s on 16 vCPUs (Intel Xeon).", "melt, quench and vibrations of the glass with PET-MAD, 6 runs (107 atoms): 1,884 to 1,922 s each on 4 vCPUs (AMD EPYC).", "r²SCAN relaxation of the glass in our DFT code, with no result: 953 s on 16 vCPUs (Intel Xeon).", "r²SCAN relaxation of the glass in our DFT code, 5 runs (107 atoms): 453 to 634 s each on 16 vCPUs (Intel Xeon).", "levels of the glass in our DFT code, once with HSE06 and twice with dielectric-dependent PBE0, 5 runs (107 atoms): 403 to 906 s each on 16 vCPUs (AMD EPYC, Intel Xeon).", "melt and quench of the insulator on the channel with PET-MAD, 10 runs (225 atoms): 526 to 1,577 s each on 16 vCPUs (AMD EPYC, Intel Xeon).", "r²SCAN relaxation of the stack in our DFT code, 10 runs (225 atoms): 147 to 500 s each on 16 vCPUs (Intel Xeon)."]}